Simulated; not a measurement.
{"formula": "MnGa4", "space_group": "Im-3m", "property": "the elastic constants, and the bulk, shear and Young's moduli, in HSE06", "method": {"name": "small strains in HSE06, starting from the crystal as relaxed in HSE06", "program": "dft", "run_in": "HSE06", "in_general": "The crystal is relaxed in HSE06, with D3 dispersion if its ground state is in HSE06+D3 or has layers, chains or molecules, and strained slightly along each independent direction, in its magnetic order. Each cell's atoms are relaxed on a coarse k-mesh, and r²SCAN's change of stress on a fine one corrects for that, except in magnetic, correlated or nearly gapless insulators. The moduli are Hill's means at 0 K. The DFT code relaxes the crystal and each strained cell's atoms, and gives the stresses. Our own scripts combine them and fit the constants.", "caveats": ["Those differ slightly, which adds to the error of any difference between the runs, and can by itself fail a check."]}, "caution": "Some of these results are doubtful; see the notes after them.", "values": {"bulk_modulus_in_HSE06_in_GPa": 70, "shear_modulus_in_HSE06_in_GPa": 55, "Young's_modulus_in_HSE06_in_GPa": 130}, "structure": {"cell": {"a": 5.658}, "sites": [["Mn", "2a", 0, 0, 0], ["Ga", "8c", 0.25, 0.25, 0.25]], "relaxed_in": "HSE06", "starting_structure": "a calculated one from the Materials Project"}, "notes_on_the_results": {"notes": ["The DFT code strained the relaxed crystal in HSE06. Its largest moment is 2.90 μB. Its stresses are corrected for a coarse k-mesh by runs of r²SCAN. r²SCAN has next to no gap there, so a second coarse mesh checks that correction. HSE06 is poor for d metals. In a magnetic alloy or element, HSE06 has several states of the d orbitals, and one of lower symmetry may lie below this one. In our tests in HSE06 one did in four of eight such metals, by 0.04 to 0.21 eV per atom.", "Elastic constants in GPa (atoms relaxed under strains of about 2%): C₁₁ = 127, C₁₂ = 41.2, C₄₄ = 64.5.", "A polycrystal, by Hill's mean: bulk modulus 69.9 GPa, shear modulus 54.9 GPa, Young's modulus 130 GPa, Poisson's ratio 0.19.", "With 54 k-points on the coarse mesh in place of 32, the bulk and shear moduli are 68.5 and 55.9 GPa, and single strains' stiffnesses move by up to 14%.", "Held at HSE06's lattice and not its own, and with its atoms relaxed, r²SCAN gives a bulk modulus of 67.9 GPa and a shear modulus of 57.0 GPa."], "on_the_method": {"caveats": ["The DFT code strained the relaxed crystal in HSE06. Its largest moment is 2.90 μB. Its stresses are corrected for a coarse k-mesh by runs of r²SCAN.", "With 54 k-points on the coarse mesh in place of 32, the bulk and shear moduli are 68.5 and 55.9 GPa, and single strains' stiffnesses move by up to 14%.", "r²SCAN has next to no gap there, so a second coarse mesh checks that correction. HSE06 is poor for d metals. In a magnetic alloy or element, HSE06 has several states of the d orbitals, and one of lower symmetry may lie below this one. In our tests in HSE06 one did in four of eight such metals, by 0.04 to 0.21 eV per atom."]}}, "run_times": {"this_calculation": ["r²SCAN relaxation in a fixed cell for the elastic constants, 3 runs (10 atoms, 10×10×10 k-mesh, spin-polarised, 1 step): 29 to 85 s each on 16 vCPUs (Intel Xeon), summing to 3.2 min.", "HSE06 relaxation in a fixed cell for the elastic constants, 3 runs (10 atoms, 32 k-points, spin-polarised, 1 step): 44 to 74 s each on 16 vCPUs, summing to 3.1 min.", "r²SCAN single point for the elastic constants, 5 runs (10 atoms, spin-polarised): from 9 s (32 k-points) to 13 s (54 k-points) on 4 vCPUs (Intel Xeon), summing to 60 s.", "r²SCAN single point for the elastic constants, 3 runs (10 atoms, 10×10×10 k-mesh, spin-polarised): 13 s to 2.9 min each on 16 vCPUs, summing to 5.3 min.", "HSE06 single point for the elastic constants, 2 runs (10 atoms, 54 k-points, spin-polarised): 2.3 to 2.4 min each on 16 vCPUs (Intel Xeon).", "Together these used 4.4 vCPU-hours."]}}